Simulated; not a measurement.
{"formula": "Sr8CuIn2", "space_group": "C2/m", "property": "Bader charges", "method": {"name": "r²SCAN, with Bader's analysis of the density", "program": "our DFT code", "known_error": "In our tests on over 100 crystals, our DFT code's and VASP's mean charges of an element differed by 0.01 e in the median, and by about 0.3 e at most, in perchlorates, where our DFT code's match a calculation with all the electrons."}, "notes": ["Sites are numbered by element in the order of the structure's list, and are given only where an element's atoms differ by 0.05 e or more.", "A Bader charge is not an oxidation state: in a salt it's usually smaller, and in an alloy it also counts how the atoms share the space.", "Our own script averages the atoms' charges, and gives any maximum of the density on a bond between two like atoms of a non-metal or metalloid to those atoms.", "Electrons between the atoms, as in an electride, count as an atom's unless the density has a maximum there."], "structure": {"cell": {"a": 20.408, "b": 5.749, "c": 7.875, "beta": 107.85}, "sites": [["Sr", "4i", 0.0958, 0, 0.432], ["Sr", "4i", 0.1587, 0, 0.9572], ["Sr", "4i", 0.2915, 0, 0.6964], ["Sr", "4i", 0.4718, 0, 0.207], ["Cu", "2a", 0, 0, 0], ["In", "4i", 0.3171, 0, 0.291]], "relaxed_in": "r²SCAN", "starting_structure": "a calculated one from the Alexandria database"}, "values": {"mean_charges_e": {"Sr": 1.05, "Cu": -2.74, "In": -2.84}, "charges_of_unlike_sites_e": {"Sr1": 0.96, "Sr2": 1.14, "Sr3": 1.09, "Sr4": 1.02}, "mean_basin_volumes_Å3": {"Sr": 28.7, "Cu": 66.3, "In": 71.9}}, "ground_state": {"method": "r²SCAN", "program": "our DFT code", "energy_above_hull_meV_per_atom": 62, "magnetic_order": "none"}, "run_times": {"this_property": ["Our DFT code, r²SCAN single point with Bader charges (11 atoms, 200 k-points): 18 s on 16 vCPUs (AMD EPYC)."]}}